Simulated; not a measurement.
{"material": "amorphous Ge₂₄In₂₀Te₅₆", "nominal_atomic_percent": {"Ge": 24.0, "In": 20.0, "Te": 56.0}, "how_its_cells_were_made": "A learned potential (a NEP) cooled 6 melts of about 100 atoms (starting temperature 1200 K) at 0.7 to 2.1 K/ps, under 0.3 GPa, and another, PET-MAD, annealed them. VASP, in r²SCAN+rVV10 without spin, then relaxed each glass's atoms and volume at 0 K. The melts were cooled under a load, which was chosen to bring six trial glasses near their measured densities. So fast a quench leaves more disorder than a real glass has, and the composition may really crystallise or unmix.", "cell": "Number 3 of 6. One cell's values scatter about the glass's.", "atoms_in_the_cell": {"Ge": 24, "In": 20, "Te": 56}, "structure": {"method": "A learned potential's quench, last relaxed in r²SCAN+rVV10 by our DFT code.", "cubic_cell_side_angstrom": 14.901, "positions_angstrom": {"Ge": [[11.89, 6.2, 5.1], [9.23, 0.03, 0.83], [7.53, 13.23, 7.72], [14.18, 12.06, 11.06], [4.65, 14.78, 4.89], [1.07, 1.67, 10.84], [0.08, 9.6, 8.59], [6.03, 3.26, 3.81], [12.62, 8.18, 3.67], [2.16, 7.34, 6.5], [9.09, 4.18, 13.43], [5.89, 13.78, 0.53], [3.51, 14.26, 9.44], [0.67, 13.8, 3.98], [2.22, 7.96, 14.52], [13.89, 4.75, 5.69], [2.41, 8.85, 12.17], [14.85, 11.75, 14.88], [0.18, 8.73, 3.6], [7.0, 14.36, 5.47], [6.71, 14.0, 11.69], [10.92, 6.08, 12.22], [4.87, 6.9, 9.17], [11.62, 10.81, 1.31]], "In": [[10.74, 5.78, 1.22], [10.37, 4.04, 8.6], [10.52, 14.51, 9.76], [13.11, 11.22, 6.15], [13.54, 5.84, 12.85], [13.4, 1.9, 1.72], [7.25, 3.01, 10.1], [7.21, 10.65, 4.23], [2.4, 1.34, 1.78], [1.08, 5.85, 9.8], [5.85, 2.43, 14.3], [10.48, 12.6, 13.21], [8.34, 6.8, 4.62], [2.07, 3.65, 13.88], [3.61, 11.23, 12.61], [4.64, 10.68, 6.79], [8.34, 8.87, 13.73], [4.3, 7.46, 3.2], [14.67, 14.41, 8.21], [10.41, 1.37, 5.38]], "Te": [[1.58, 6.49, 3.74], [13.82, 13.19, 1.89], [11.22, 10.3, 4.29], [4.63, 7.4, 0.42], [0.61, 5.91, 0.02], [3.4, 6.52, 11.5], [8.1, 8.63, 2.58], [10.13, 13.85, 7.05], [3.37, 9.14, 8.73], [4.34, 10.22, 4.0], [12.24, 3.8, 14.85], [5.11, 12.16, 10.42], [12.44, 10.56, 8.78], [11.11, 0.28, 13.82], [1.4, 9.88, 1.35], [14.21, 3.85, 10.8], [3.13, 5.11, 7.86], [11.19, 0.39, 2.84], [13.2, 14.68, 10.65], [10.14, 4.7, 3.74], [6.52, 4.43, 12.38], [1.39, 1.74, 8.14], [12.33, 8.1, 1.06], [1.34, 12.95, 13.0], [0.48, 1.32, 14.53], [10.17, 7.46, 6.63], [0.47, 1.79, 3.83], [3.26, 3.11, 11.4], [4.47, 0.17, 13.48], [7.7, 2.03, 5.8], [3.94, 3.64, 1.21], [5.19, 11.23, 14.9], [8.69, 7.43, 10.21], [3.96, 2.33, 5.32], [10.59, 8.75, 11.98], [13.43, 13.99, 5.72], [1.27, 12.16, 9.14], [6.18, 0.55, 9.38], [12.77, 10.78, 13.53], [9.0, 11.23, 0.34], [5.72, 5.79, 5.07], [14.85, 8.53, 11.24], [0.86, 10.45, 5.43], [3.36, 13.32, 6.73], [12.33, 2.81, 6.98], [11.6, 6.31, 9.64], [7.46, 10.47, 7.03], [8.23, 6.26, 0.12], [8.01, 13.19, 3.4], [7.75, 4.95, 8.14], [6.57, 8.96, 11.61], [9.95, 2.24, 10.76], [14.47, 6.88, 7.38], [3.79, 13.87, 2.5], [8.22, 2.55, 0.91], [9.16, 12.28, 10.77]]}}, "density": {"method": "The volume that VASP's r²SCAN+rVV10 gave after the learned potential's quench.", "known_error": "It was about 4% under the measured density in 32 chalcogenide glasses and films.", "g_per_cm3": 5.61}, "thermal_conductivity": {"method": "Calculated by the harmonic theory of Allen and Feldman, in r²SCAN+rVV10 without spin, by our plane-wave PAW DFT code. That relaxed the cell's atoms again at its volume, to 0.003 eV/Å, and found its force constants by perturbation theory, at 300 eV and Γ. They were interpolated to 4×4×4 wavevectors. The long-ranged forces of the Born charges are left out in this cell, where the filled and empty levels at that k-point, which may be a defect's, lie within 0.5 eV, and the levels there are smeared by 0.05 eV. A mode's diffusivity sums its couplings to the others by the heat flux, and we gave that sum's delta function a Gaussian's standard deviation of 0.32 meV, which is four spacings of the lower half of the modes. The modes have Bose–Einstein statistics, and the structure is frozen at every temperature. Anharmonicity, the long free paths of sound waves, any electrons' heat and a film's interfaces are left out.", "known_error": "It usually reads low, and it failed its check on changes. For about 35 chalcogenide glasses and films at room temperature, it gave a median of about 0.75 of the measured value, and 0.6 to 1.15 for eight in ten. Most bulk selenides read about 0.7, as did Ge₂Sb₂Te₅, the best-measured film, while one laboratory's films and two Te-rich glasses mostly read high. It followed the changes among bulk Ge–Ga–Se glasses, but among like tellurides it did worse than assuming none. Other temperatures are unchecked, and many such glasses soften or crystallise below 600 K.", "at_300_k_w_per_m_k": 0.148, "along_x_y_and_z_at_300_k_w_per_m_k": [0.139, 0.146, 0.16], "by_temperature_w_per_m_k": {"100 K": 0.138, "150 K": 0.144, "200 K": 0.147, "250 K": 0.148, "300 K": 0.148, "400 K": 0.149, "500 K": 0.149, "600 K": 0.149}}, "notes_on_the_results": {"remarks": ["2 of the 6 melts showed Bragg peaks at first, and ended amorphous only when cooled again, faster."]}, "run_times": ["r²SCAN+rVV10 relaxation, perturbation theory and Allen–Feldman sums in our DFT code (100 atoms): 2,420 s on 16 vCPUs (AMD EPYC)."]}